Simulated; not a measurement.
{"formula": "AlVMoO7", "space_group": "Pnma", "property": "surface energy and band edges", "of": {"face": "(0 1 0)", "termination": "2 O, with AlVMoO3 at 1.42 Å beneath it as cut"}, "method": {"name": "r²SCAN on a slab, with HSE06 for the band edges that are marked so", "program": "dft", "known_error": "In our tests on ten faces, ionisation energies were on average 0.4 eV off in HSE06 and 0.8 in r²SCAN, and up to 1.1 and 1.7 too low (MgO), and seven faces' affinities 0.3 and 0.4 eV off on average, and up to 0.9 and 1.2; the surface energy is untested."}, "notes": ["The band edges are the crystal's own, and leave out the face's states in the gap.", "The cut isn't flat, but goes round some atoms.", "The cut breaks 7.7 Al–O (1.84 to 1.92 Å) and 3.8 V–O (1.98 Å) bonds per nm², for the two new faces together.", "The slab is bare and stoichiometric. A learned potential (PET-OMat) chose its cut and starting positions, from which r²SCAN relaxed it, with its middle held. A reconstruction may have been missed.", "The remaining notes are on the crystal's structure and ground state.", "In our tests on thirteen oxides of pentavalent V, the gap in r²SCAN was from 13% narrower than the measured one to 30% wider, and more often wider."], "caution": "Some of these results are doubtful; see the notes after them.", "structure": {"cell": {"a": 12.788, "b": 5.372, "c": 8.171}, "sites": [["Al", "4c", 0.1123, 0.25, 0.2346], ["V", "4c", 0.0132, 0.25, 0.5695], ["Mo", "4c", 0.3555, 0.25, 0.454], ["O", "4c", 0.0921, 0.25, 0.7177], ["O", "4c", 0.2468, 0.25, 0.322], ["O", "4c", 0.4731, 0.25, 0.3423], ["O", "8d", 0.07, 0.0209, 0.4026], ["O", "8d", 0.1482, 0.008, 0.0848]], "relaxed_in": "r²SCAN", "starting_structure": "a measured one from the Crystallography Open Database", "slab": {"atoms": 120, "thickness_A": 16.1, "surface_cell": {"a": 8.17, "b": 12.79, "gamma": 90.0}}}, "values": {"surface_energy_J_per_m2": 0.79, "ionisation_energy_eV": 8.86, "electron_affinity_eV": 6.25, "ionisation_energy_hse06_eV": 9.64, "electron_affinity_hse06_eV": 5.78, "gap_at_face_eV": 2.21, "filled_surface_states_above_valence_top_eV": 0.41, "tensile_surface_stress_averaged_over_directions_N_per_m": 1.4, "outer_atoms_move_out_from_slab_middle_A": {"O": {"least": -0.53, "greatest": 0.12}}}, "ground_state": {"method": "r²SCAN", "program": "dft", "energy_above_hull_meV_per_atom": 1, "magnetic_order": "none"}, "notes_on_the_results": {"notes": ["Relaxing forms new Al–O bonds of 1.95 Å in place of severed ones.", "It moves O atoms by up to 2.2 Å, so the values are of a face that has rearranged, and may no longer end as it was cut.", "Another cut of this face gives 0.79 J/m²."]}, "run_times": {"this_property": ["The learned potential PET-OMat, first guess at the structure, which DFT may not use (40 atoms): 10 s on 4 vCPUs (Intel Xeon).", "The learned potential PET-OMat, screening and relaxations of candidate slabs, 5 runs: from 14 s (at most 128 atoms) to 16 min (at most 128 atoms, 12 faces) on 16 vCPUs, summing to 34 min.", "r²SCAN relaxation in a fixed cell, 2 runs (6 k-points, cell with vacuum): 37 s (40 atoms, 5 steps) and 2.3 min (80 atoms, 7 steps) on 4 vCPUs (Intel Xeon 6975P-C).", "r²SCAN single point, 4 runs: from 23 s (40 atoms, 24 k-points) to 89 s (80 atoms, 12 k-points, cell with vacuum) on 4 vCPUs (Intel Xeon 6975P-C), summing to 3.3 min.", "r²SCAN single point with band energies, 4 runs (cell with vacuum): from 40 s (80 atoms, 12 k-points, bands at 22 k-points) to 7.1 min (240 atoms, 3 k-points, bands at 10 k-points) on 16 vCPUs, summing to 13 min.", "HSE06 single point with band energies (40 atoms, 30 k-points, bands at 5 k-points): 45 s on 32 vCPUs (AMD EPYC).", "r²SCAN single point with band energies, 2 runs (40 atoms, bands at 1 k-point): 28 s (30 k-points) and 30 s (18 k-points) on 4 vCPUs (Intel Xeon).", "HSE06 single point (40 atoms, 6 k-points, cell with vacuum): 5.5 min on 16 vCPUs (AMD EPYC).", "r²SCAN relaxation in a fixed cell, 6 runs (cell with vacuum): from 22 s (80 atoms, 4 k-points, 7 steps) to 3.6 min (240 atoms, 2 k-points, 8 steps) on 16 vCPUs, summing to 9.2 min.", "r²SCAN single point, 10 runs: from 8 s (80 atoms, 2 k-points, cell with vacuum) to 85 s (160 atoms, 3 k-points, cell with vacuum) on 16 vCPUs, summing to 5.1 min.", "r²SCAN single point (40 atoms, 30 k-points): 46 s on 4 vCPUs (Intel Xeon).", "HSE06 single point, 3 runs (2 k-points, cell with vacuum): from 50 s (80 atoms) to 9.1 min (160 atoms) on 16 vCPUs, summing to 12 min.", "Together these used 22 vCPU-hours.", "These runs were for 4 cuts of its faces together."]}}